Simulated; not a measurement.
{"formula": "SrPd3Ge", "space_group": "Imma", "property": "plasma frequency and Fermi velocity", "method": {"name": "r²SCAN", "program": "The DFT code and BoltzTraP2 26.3.1", "known_error": "In our tests on 28 metals, its plasma frequencies missed the measured ones by 13% in the median and were mostly too high, most of all in the magnets Fe and FeSn, at 1.7 and 2.6 times the measured."}, "notes": ["BoltzTraP2 interpolated the bands from 3084 irreducible k-points. The sums over the Fermi surface are at 300 K, without spin–orbit coupling. The plasma frequency is Drude's, unscreened. All electrons are taken to have one mean free path λ, which isn't calculated. Correlations that make electrons heavier are left out."], "values": {"plasma_frequency_eV": 3.94, "rms_fermi_velocity_1e5_m_per_s": 5.56, "resistivity_times_mean_free_path_1e-16_ohm_m2": 18.8, "lowest_plasma_frequency_eV": 3.7, "highest_plasma_frequency_eV": 4.11, "resistivity_times_mean_free_path_along_best_axis_1e-16_ohm_m2": 16.9, "resistivity_times_mean_free_path_along_worst_axis_1e-16_ohm_m2": 22.4}, "structure": {"cell": {"a": 5.638, "b": 9.077, "c": 8.122}, "sites": [["Sr", "4e", 0, 0.25, 0.4595], ["Pd", "4e", 0, 0.25, 0.8753], ["Pd", "8g", 0.25, 0.519, 0.25], ["Ge", "4a", 0, 0, 0]], "relaxed_in": "r²SCAN", "starting_structure": "a calculated one from the Alexandria database"}, "ground_state": {"method": "r²SCAN", "program": "dft", "energy_above_hull_meV_per_atom": 54, "magnetic_order": "none"}, "notes_on_the_results": {"notes": ["The plasma frequency is 4.11 eV along c, 4.02 along b and 3.70 along a, with a root mean square of 3.94. On their own k-mesh, these sums have 0.40 states per eV and atom at the Fermi level.", "The resistivity times λ is 16.9 × 10⁻¹⁶ Ω m² along c, 17.8 along b and 22.4 along a, with a harmonic mean of 18.8.", "The remaining notes are on the crystal's structure and ground state.", "The crystal lies 54 meV per atom above another structure of this formula, one built by analogy with a form of SrPd₃P, in space group I4_1md."]}, "run_times": {"this_property": ["r²SCAN single point with band energies, 12 runs (10 atoms, 256 k-points): from 9 s (bands at 71 k-points) to 53 s (bands at 320 k-points) on 16 vCPUs, summing to 5.0 min.", "BoltzTraP2, band interpolation and Boltzmann transport, 5 runs (10 atoms, 5 bands): from 4 s (71 irreducible k-points) to 50 s (3,084 irreducible k-points) on 4 vCPUs (Intel Xeon), summing to 71 s.", "Together these used 84 vCPU-minutes."]}}